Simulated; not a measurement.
{"formula": "MoPt2Ge2Si", "space_group": "Pmc2_1", "property": "relaxed structure and formation energy", "method": {"name": "r²SCAN", "program": "our DFT code", "known_error": "On alloys and other crystals with few anions or none in our tests, it missed measured formation enthalpies by 0.05 eV per atom and volumes by 1.5% on average. Its competing phases and elements may have used any of our builds. Put on one zero, their energies agreed within 0.13 meV per atom in nine of ten, but about one magnetic run in fifty ended in another state."}, "notes": ["A learned potential took the relaxation's first steps, and DFT finished it. No distortion of lower symmetry was looked for, except any that an order of spins or orbitals brings, so the crystal may be unstable against one.", "The values with spin–orbit coupling rest on a further run, with no atom moved. All the others leave it out. In our tests on six compounds, our DFT code and VASP differed by 0.01 eV per atom on average in the coupling's effect on the formation energy.", "The hull is built from a list of measured and predicted phases of these elements, in the same method. Most of those were relaxed by a learned potential and then loosely by DFT, which in a few left the potential's cell as it was.", "In our tests the cohesive energies of 22 transition metals missed by 0.4 eV per atom on average, and a compound carries its elements' errors in proportion.", "The states at the Fermi level are averaged over about 0.1 eV.", "A label such as Pt1 counts that element's sites, in the structure's order.", "The formation energy is relative to bcc Mo, fcc Pt, diamond Ge and diamond Si.", "Our list of phases has no other structure of this formula, so none was compared."], "values": {"formation_energy_eV_per_atom": -0.468, "energy_above_hull_meV_per_atom": 1, "cohesive_energy_eV_per_atom": 5.37, "band_gap_eV": 0.0, "states_at_fermi_level_per_eV_per_atom": 0.21, "unenhanced_sommerfeld_coefficient_mJ_per_K2_per_mol_of_atoms": 0.5, "density_g_per_cm3": 11.74, "volume_Å3_per_atom": 15.55, "magnetic_order": "none", "formation_energy_with_spin_orbit_eV_per_atom": -0.448, "band_gap_with_spin_orbit_eV": 0.0, "states_at_fermi_level_with_spin_orbit_per_eV_per_atom": 0.21, "dimensions_of_bonding": 3, "is_polar": true, "nearest_neighbours_Å": {"Pt–Si": 2.41, "Pt–Ge": 2.45, "Mo–Si": 2.54}, "neighbours": {"Mo": "4 Si (2 at 2.54 and 2 at 2.57 Å), 3 Ge (2 at 2.63 and 1 at 2.76 Å) and 3 Pt (1 at 2.88, 1 at 2.93 and 1 at 2.98 Å)", "Pt1": "2 Si at 2.41 Å, 3 Ge (1 at 2.45 and 2 at 2.59 Å), 3 Mo (1 at 2.88, 1 at 2.93 and 1 at 2.98 Å) and 2 Pt at 3.01 Å", "Pt2": "6 Ge (1 at 2.50, 2 at 2.51 and 3 at 2.68 Å) and 4 Pt (2 at 2.88 and 2 at 3.01 Å)", "Ge1": "5 Pt (1 at 2.45, 2 at 2.51 and 2 at 2.68 Å), 1 Mo at 2.76 Å and 2 Ge at 2.83 Å", "Ge2": "4 Pt (1 at 2.50, 2 at 2.59 and 1 at 2.68 Å), 2 Mo at 2.63 Å, 2 Ge at 2.83 Å and 1 Si at 3.17 Å", "Si": "2 Pt at 2.41 Å, 4 Mo (2 at 2.54 and 2 at 2.57 Å), 2 Si at 3.03 Å and 1 Ge at 3.17 Å"}, "shortest_distances_of_other_pairs_Å": {"Mo–Mo": 3.39}, "lowest_mixture_of_other_formulas": [{"formula": "MoPt2Ge3", "space_group": "Pmc2_1", "share_of_atoms": 0.667, "formation_energy_eV_per_atom": -0.381, "structure_is_by_analogy": true}, {"formula": "MoPt2Si3", "space_group": "Pmc2_1", "share_of_atoms": 0.333, "formation_energy_eV_per_atom": -0.646, "structure_is_from": "the Materials Project"}], "energy_above_that_mixture_meV_per_atom": 1}, "structure": {"cell": {"a": 3.544, "b": 9.417, "c": 5.591}, "sites": [["Mo", "2a", 0, 0.1015, 0], ["Pt", "2a", 0, 0.2047, 0.4952], ["Pt", "2b", 0.5, 0.4628, 0.4972], ["Ge", "2a", 0, 0.3775, 0.1665], ["Ge", "2b", 0.5, 0.2745, 0.8125], ["Si", "2b", 0.5, 0.0626, 0.326]], "relaxed_in": "r²SCAN", "before_relaxation": {"source": "a calculated one from the Open Quantum Materials Database", "space_group": "Pmc2_1", "cell": {"a": 3.572, "b": 9.474, "c": 5.625}, "sites": [["Mo", "2a", 0, 0.1005, 0], ["Pt", "2a", 0, 0.2046, 0.4959], ["Pt", "2b", 0.5, 0.462, 0.4948], ["Ge", "2a", 0, 0.3777, 0.166], ["Ge", "2b", 0.5, 0.2733, 0.8127], ["Si", "2b", 0.5, 0.063, 0.3248]]}}, "notes_on_the_results": {"notes": ["No lower state came from starting with parallel spins.", "Its electrons could fill whole bands, but these overlap the next by at least 1.99 eV."]}, "run_times": {"relaxation_and_ground_state": ["The learned potential PET-MAD, first guess at the structure, which DFT may not use (12 atoms): 12 s on 4 vCPUs (Intel Xeon).", "Our DFT code, r²SCAN single point, 5 runs (12 atoms): from 17 s (48 k-points, spin-polarised) to 39 s (462 k-points) on 4 vCPUs (AMD EPYC), summing to 2.2 min.", "Our DFT code, r²SCAN relaxation, 2 runs (12 atoms, 5 steps): 15 s (192 k-points) and 20 s (462 k-points) on 16 vCPUs (AMD EPYC).", "Our DFT code, r²SCAN single point with band energies (12 atoms, 240 k-points, bands at 219 k-points): 23 s on 16 vCPUs (AMD EPYC).", "Our DFT code, r²SCAN single point with density of states (12 atoms, 96 k-points, 768-point k-mesh for the density of states): 15 s on 16 vCPUs (AMD EPYC).", "Our DFT code, r²SCAN+SOC single point with density of states (12 atoms, 96 k-points, 768-point k-mesh for the density of states): 50 s on 16 vCPUs (AMD EPYC).", "Together these used 42 vCPU-minutes."]}}